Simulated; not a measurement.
{"formula": "Li8Mn4O11", "space_group": "P1", "property": "orbital make-up of the electronic states", "method": {"name": "r²SCAN+U (U = 1.7 eV on Mn), with Löwdin's projections of the states", "program": "our DFT code", "known_error": "In our tests on eleven compounds of Cr to Ni, VASP's U, which acts on other orbitals than our DFT code's, gave the d states 1 to 9 points more of the valence edge, in one made the lowest empty state another band's, and moved the d states' centre up by up to 0.4 eV and the anion's p down by up to 0.6 in the five where those were compared, while another choice of orbitals often changes a share by 10 to 60% of itself."}, "notes": ["Our DFT code projects the states on free atoms' orbitals, made orthogonal by Löwdin's method, and our own script averages over energy, so counts and shares are approximate.", "A shell's centre is the mean energy of the middle 80% of its filled states, over all its element's atoms, and its marks are the means around their 10% and 90% points. Its count includes its share of the bonds, so a formally empty shell has one too.", "What a shell has below the lowest energy that is counted, as in the 2s bands of N, O and F, is left out, so its count can be short.", "Energies are from the valence-band top, and states are counted down to −12 eV. A shell may have gaps between its marks, so its centre is a mean and needn't be a level. Weight in a distant band can pull a mark far out, and the centre too.", "The U lowers the filled states of the shell that it acts on and raises the empty ones, so these figures depend on its size.", "The shares of the highest filled and the lowest empty state are means over any states that are degenerate with them. Those within 0.3 eV can differ, since a flatter band nearby can outweigh that state.", "The rest of the states lies in shells that aren't named, such as most elements' outer s, or in no orbital, as between the atoms. Most metals' empty p shells aren't projected on, so their neighbours' counts and shares take in part of that weight.", "The remaining notes are on the crystal's structure and ground state.", "In our tests on oxides, the gap in r²SCAN with a U missed measured ones by 0.5 eV on average, and was about as often too wide as too narrow.", "r²SCAN+U can choose the wrong magnetic order, or give one to a crystal that really has none."], "caution": "The crystal's structure or ground state is in some doubt; see the notes after the results.", "values": {"filled_shells": {"Mn 3d": {"electrons_per_atom": 4.9, "centre_eV": -3.84, "lower_mark_eV": -5.9, "upper_mark_eV": -1.2}, "O 2p": {"electrons_per_atom": 5.2, "centre_eV": -3.02, "lower_mark_eV": -5.3, "upper_mark_eV": -1.2}}, "shares_within_0.3_eV_of_the_valence_band_top_percent": {"O 2p": 60, "Mn 3d": 33, "the rest": 7}, "shares_within_0.3_eV_of_the_conduction_band_bottom_percent": {"Mn 3d": 54, "O 2p": 37, "the rest": 8}, "shares_of_the_highest_filled_state_percent": {"O 2p": 61, "Mn 3d": 32, "the rest": 7}, "shares_of_the_lowest_empty_state_percent": {"Mn 3d": 56, "O 2p": 34, "the rest": 10}}, "structure": {"cell": {"a": 4.948, "b": 5.027, "c": 8.575, "alpha": 73.48, "beta": 84.38, "gamma": 80.36}, "sites": [["Li", "1a", 0, 0, 0], ["Li", "1a", 0.0043, 0.7239, 0.3165], ["Li", "1a", 0.2631, 0.4739, 0.08], ["Li", "1a", 0.4922, 0.8927, 0.143], ["Li", "1a", 0.5028, 0.5492, 0.4845], ["Li", "1a", 0.5487, 0.1967, 0.8071], ["Li", "1a", 0.7574, 0.971, 0.5628], ["Li", "1a", 0.9869, 0.4112, 0.6165], ["Mn", "1a", 0.2561, 0.8168, 0.7297], ["Mn", "1a", 0.2609, 0.1393, 0.3986], ["Mn", "1a", 0.7445, 0.6309, 0.8997], ["Mn", "1a", 0.7597, 0.2988, 0.2299], ["O", "1a", 0.118, 0.101, 0.2027], ["O", "1a", 0.1495, 0.788, 0.5249], ["O", "1a", 0.3649, 0.8496, 0.9271], ["O", "1a", 0.3616, 0.1874, 0.5923], ["O", "1a", 0.4021, 0.4759, 0.2782], ["O", "1a", 0.6174, 0.9637, 0.3478], ["O", "1a", 0.6158, 0.5869, 0.7071], ["O", "1a", 0.6552, 0.2716, 0.0266], ["O", "1a", 0.8685, 0.6427, 0.1016], ["O", "1a", 0.8909, 0.9637, 0.7819], ["O", "1a", 0.8995, 0.3398, 0.4203]], "relaxed_in": "r²SCAN+U (U = 1.7 eV on Mn)", "starting_structure": "a calculated one from the Open Quantum Materials Database"}, "ground_state": {"method": "r²SCAN+U", "program": "our DFT code", "energy_above_hull_meV_per_atom": 13, "magnetic_order": "antiferromagnetic"}, "notes_on_the_results": {"notes": ["The remaining notes are on the crystal's structure and ground state.", "The electrons with a U may settle in several states, and this is the lowest that a search found in this cell."]}, "run_times": {"this_property": ["Our DFT code, r²SCAN+U single point with density of states (46 atoms, 45 k-points, 504-point k-mesh for the density of states, spin-polarised): 17 min on 16 vCPUs (Intel Xeon)."]}}